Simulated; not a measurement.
{"formula": "MnTiO4", "space_group": "P2_1/c", "property": "refractive index and optical absorption", "method": {"name": "r²SCAN+U by independent particles, moved to HSE06's gap, without excitons, local fields, phonons or spin–orbit coupling", "program": "dft", "known_error": "We have no test on magnets, and in our tests on 54 other crystals with direct gaps over 1.2 eV, it missed the refractive index measured below the gap by 3% on average."}, "notes": ["In a magnet one shift for all transitions is crude, and those within an ion's own shell, which colour many such crystals, are missing.", "The onsets share the error of HSE06's gap. In our tests on 44 magnetic insulators of 3d metals, HSE06 missed the measured gap, mostly an edge of absorption, by 0.7 eV on average, and was usually too wide.", "The remaining notes are on the crystal's structure and ground state.", "In our tests on oxides, the gap in r²SCAN with a U missed measured ones by 0.5 eV on average, and was about as often too wide as too narrow.", "r²SCAN+U can choose the wrong magnetic order, or give one to a crystal that really has none."], "values": {"refractive_index_at_long_wavelengths": 2.62, "electronic_permittivity": 6.84, "refractive_index_at_589_nm": 2.82, "refractive_index_at_589_nm_by_polarisation": {"along b": 2.76, "at 28° from a": 2.76, "at 52° from c": 2.93}, "birefringence_at_long_wavelengths": 0.159, "birefringence_at_589_nm": 0.165, "abbe_number": null, "onset_of_direct_absorption_at_1_per_μm_eV": 2.93, "onset_above_band_gap_eV": 0.55, "onset_of_direct_absorption_at_10_per_μm_eV": 3.07, "direct_absorption_at_589_nm_per_μm": 0, "efficiency_of_an_ideal_solar_cell_0.5_μm_thick_by_direct_absorption_percent": 5.8}, "structure": {"cell": {"a": 5.368, "b": 4.506, "c": 5.353, "beta": 113.8}, "sites": [["Mn", "2a", 0, 0, 0], ["Ti", "2d", 0.5, 0, 0.5], ["O", "4e", 0.1473, 0.2012, 0.3433], ["O", "4e", 0.3423, 0.6856, 0.6452]], "relaxed_in": "r²SCAN+U (U = 1.7 eV on Mn and 1.4 eV on Ti)", "starting_structure": "a calculated one from the Alexandria database"}, "ground_state": {"method": "r²SCAN+U", "program": "dft", "energy_above_hull_meV_per_atom": 18, "magnetic_order": "antiferromagnetic"}, "notes_on_the_results": {"notes": ["Every transition is moved up by 1.02 eV, which makes the least direct gap 2.39 eV, as in HSE06. That is also its band gap.", "The transition across r²SCAN+U's least direct gap is forbidden or nearly so: its Kane energy 2|p|²/m is under 0.01 eV. The first transition at that point whose mean Kane energy is 1 eV or more lies 0.63 eV higher.", "Direct absorption that is under 1 per μm, but can still matter in a thick piece, begins at the least direct gap of 2.39 eV.", "The polarisations' onsets lie close together: their spread, from where one reaches 1 per μm to where all do, is 0.05 eV.", "Up to 9 eV, the mean ε₂, smoothed, has a peak of 11 at 4.8 eV.", "The mean index rises by 0.2033 from 656 to 486 nm, for an Abbe number of 9.0, which doesn't count, since the crystal absorbs at or near those wavelengths.", "Sunlight (AM1.5G) offers 7.7 mA/cm² above the band gap of 2.39 eV, of which a film 500 nm thick on a mirror, with no reflection at its front, absorbs 3.1. With only the radiative loss of a perfect absorber with that gap, a film's efficiency would be 5.8%."]}, "run_times": {"this_property": ["HSE06 single point with band energies (24 atoms, 32 k-points, bands at 5 k-points, spin-polarised): 44 s on 16 vCPUs (AMD EPYC).", "r²SCAN+U single point with independent-particle optics, 2 runs (24 atoms, 168 k-points, spin-polarised): 45 s (1 k-point for the optics, 70 empty bands) and 20 min (99 empty bands) on 16 vCPUs (AMD EPYC).", "Together these used 5.7 vCPU-hours."]}}